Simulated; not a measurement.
{"material": "amorphous Zr₄₇Al₃₁Hf₁₁Y₁₁ oxide", "nominal_atomic_percent": {"Al": 11.11, "Hf": 3.94, "O": 64.16, "Y": 3.94, "Zr": 16.85}, "how_its_cells_were_made": "The learned potential PET-MAD-S 1.6 cooled 6 melts of about 101 atoms (starting temperature 3400 to 4400 K) at 75 to 96 K/ps, with its pressure corrected to DFT's, to 45% of their starting temperature, and then to 300 K in a few ps. VASP, in r²SCAN+rVV10 without spin, then relaxed each glass's atoms and volume at 0 K. Springs kept the hot anions from pairing. So fast a quench leaves more disorder than a real glass has, and the composition may really crystallise or unmix.", "cell": "Number 4 of 6. One cell's values scatter about the glass's.", "atoms_in_the_cell": {"Al": 10, "Hf": 4, "O": 63, "Y": 4, "Zr": 17}, "structure": {"method": "A learned potential's quench, last relaxed in r²SCAN+rVV10 by our DFT code.", "cubic_cell_side_angstrom": 10.52, "positions_angstrom": {"Al": [[3.57, 5.49, 5.3], [8.93, 5.77, 8.59], [1.02, 0.81, 6.02], [7.12, 2.05, 1.34], [6.68, 0.9, 8.93], [6.45, 3.58, 9.02], [9.52, 0.26, 8.34], [0.12, 7.62, 2.07], [4.47, 3.93, 0.4], [6.9, 7.21, 9.42]], "Hf": [[3.38, 10.02, 8.35], [2.41, 8.16, 5.69], [4.44, 6.65, 2.5], [7.49, 7.57, 3.75]], "O": [[7.35, 3.97, 5.45], [8.14, 9.12, 5.12], [4.19, 4.57, 3.41], [6.11, 0.23, 5.19], [1.2, 6.23, 2.32], [9.7, 0.82, 10.04], [6.86, 0.65, 0.26], [9.02, 1.51, 4.76], [2.75, 0.96, 6.62], [7.83, 0.15, 7.79], [6.63, 5.51, 2.91], [3.87, 0.01, 0.93], [8.65, 1.02, 2.16], [5.87, 8.09, 2.48], [1.16, 3.18, 10.21], [3.49, 1.5, 8.94], [8.15, 9.2, 2.59], [1.9, 6.26, 9.74], [5.43, 10.08, 8.82], [2.05, 8.5, 7.65], [10.39, 1.35, 7.27], [3.17, 9.41, 4.27], [5.51, 6.96, 0.03], [0.82, 9.61, 5.71], [7.94, 2.46, 9.0], [7.31, 8.73, 10.29], [0.81, 8.91, 2.93], [3.74, 5.5, 0.82], [9.21, 6.71, 2.68], [3.43, 8.15, 1.7], [10.11, 4.95, 0.52], [5.79, 2.24, 8.01], [3.21, 3.11, 1.31], [2.27, 3.81, 7.77], [1.05, 3.73, 2.7], [10.19, 8.35, 0.52], [9.18, 4.08, 3.23], [1.15, 1.87, 4.59], [6.14, 7.44, 5.27], [0.78, 6.83, 5.4], [3.7, 8.41, 9.61], [1.72, 10.04, 9.65], [8.47, 3.16, 1.02], [3.53, 6.92, 4.29], [6.47, 2.1, 3.02], [5.07, 4.85, 5.93], [8.02, 5.99, 10.15], [9.87, 4.22, 8.33], [10.45, 6.62, 8.04], [2.96, 6.28, 6.84], [10.25, 4.27, 5.79], [1.04, 1.01, 2.01], [2.1, 4.54, 4.98], [8.53, 6.41, 5.19], [6.1, 3.32, 0.39], [3.48, 1.11, 3.28], [7.98, 7.23, 7.8], [7.39, 4.73, 8.02], [4.68, 4.32, 9.13], [4.31, 2.55, 5.24], [5.61, 7.02, 8.02], [4.18, 9.33, 6.53], [9.96, 9.12, 8.34]], "Y": [[8.77, 2.91, 6.7], [2.21, 1.39, 0.16], [6.38, 9.08, 6.83], [9.72, 8.11, 6.35]], "Zr": [[1.09, 5.16, 7.04], [8.69, 9.86, 0.73], [4.15, 0.45, 5.09], [10.22, 2.12, 3.12], [8.33, 5.13, 1.59], [2.77, 2.98, 3.53], [7.73, 0.27, 3.95], [1.61, 4.86, 0.82], [0.94, 8.18, 9.31], [0.09, 5.29, 4.06], [5.14, 9.06, 0.49], [3.97, 6.45, 9.19], [3.85, 2.76, 7.43], [5.94, 3.72, 4.16], [2.46, 9.86, 2.48], [9.72, 3.03, 9.97], [6.82, 5.88, 6.39]]}}, "density": {"method": "The volume that VASP's r²SCAN+rVV10 gave after the learned potential's quench.", "known_error": "It was 4% from the measured density (root mean square) in 45 oxide glasses and dense films.", "g_per_cm3": 5.56}, "thermal_conductivity": {"method": "Calculated by the harmonic theory of Allen and Feldman, in r²SCAN+rVV10 without spin, by our plane-wave PAW DFT code. That relaxed the cell's atoms again at its volume, to 0.003 eV/Å, and found its force constants by perturbation theory, at 500 eV and Γ. They were interpolated to 4×4×4 wavevectors, with the long-ranged forces of the Born charges. A mode's diffusivity sums its couplings to the others by the heat flux, and we gave that sum's delta function a Gaussian's standard deviation of 1.2 meV, which is four spacings of the lower half of the modes. The modes have Bose–Einstein statistics, and the structure is frozen at every temperature. Anharmonicity, the long free paths of sound waves, any electrons' heat and a film's interfaces are left out.", "known_error": "It usually reads low, and it failed its check on films. For about 55 bulk oxide glasses at room temperature, it gave a median 0.8 of the measured value, and 0.65 to 1.1 for eight in ten. About a quarter of those were measured as diffusivities, which we multiplied by our own heat capacities. For 19 oxide and nitride films the median was 0.8 too, but that range was 0.5 to 1.6, and it predicted the changes between one laboratory's films no better than assuming none. In–Zn and In–Ga–Zn oxides read 0.45 to 0.75, and no oxide of Hf or Zr could be checked. Other temperatures are nearly unchecked, and the cold values can be much lower still, as Si₃N₄'s was at 100 K.", "at_300_k_w_per_m_k": 0.971, "along_x_y_and_z_at_300_k_w_per_m_k": [0.994, 1.01, 0.913], "by_temperature_w_per_m_k": {"100 K": 0.425, "150 K": 0.629, "200 K": 0.782, "250 K": 0.892, "300 K": 0.971, "400 K": 1.07, "500 K": 1.12, "600 K": 1.16}}, "dielectric_response": {"method": "Perturbation theory in r²SCAN+rVV10 by our DFT code, on a shifted 2×2×2 mesh, with the ions' part from the harmonic modes at Γ. One soft mode can dominate that part in a cell.", "known_error": "These weren't themselves checked against measurements. In 356 oxide cells both constants were a median 2% above those of a method in VASP, whose static constant erred by about 25% against measured oxides. That one was 1.6 to 1.8 times too high for five of nine films with much La or Zr, and only 0.4 to 0.6 of the four highest measured constants, those of Nb₂O₅, SrTa₂O₆, LaLuO₃ and a bismuth borate.", "electronic_dielectric_constant": 4.22, "static_dielectric_constant": 18.8, "mean_born_charges_e": {"Al": 2.96, "Hf": 4.92, "O": -2.37, "Y": 4.0, "Zr": 4.95}}, "run_times": ["r²SCAN+rVV10 relaxation, perturbation theory with a field and Allen–Feldman sums in our DFT code (98 atoms): 533 s on 16 vCPUs (AMD EPYC)."]}